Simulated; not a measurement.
{"formula": "RbMnZrF7", "space_group": "Cmcm", "property": "orbital make-up of the electronic states", "method": {"name": "r²SCAN+U (U = 1.7 eV on Mn), with Löwdin's projections of the states", "program": "our DFT code", "known_error": "In our tests on eleven compounds of Cr to Ni, VASP's U, which acts on other orbitals than our DFT code's, gave the d states 1 to 9 points more of the valence edge, in one made the lowest empty state another band's, and moved the d states' centre up by up to 0.4 eV and the anion's p down by up to 0.6 in the five where those were compared, while another choice of orbitals often changes a share by 10 to 60% of itself."}, "notes": ["Our DFT code projects the states on free atoms' orbitals, made orthogonal by Löwdin's method, and our own script averages over energy, so counts and shares are approximate.", "A shell's centre is the mean energy of the middle 80% of its filled states, over all its element's atoms, and its marks are the means around their 10% and 90% points. Its count includes its share of the bonds, so a formally empty shell has one too.", "What a shell has below the lowest energy that is counted, as in the 2s bands of N, O and F, is left out, so its count can be short.", "Energies are from the valence-band top, and states are counted down to −12 eV, or −17 for Rb 4p. A shell may have gaps between its marks, so its centre is a mean and needn't be a level. Weight in a distant band can pull a mark far out, and the centre too.", "The U lowers the filled states of the shell that it acts on and raises the empty ones, so these figures depend on its size.", "The shares of the highest filled and the lowest empty state are means over any states that are degenerate with them. Those within 0.3 eV can differ, since a flatter band nearby can outweigh that state.", "The rest of the states lies in shells that aren't named, such as most elements' outer s, or in no orbital, as between the atoms. Most metals' empty p shells aren't projected on, so their neighbours' counts and shares take in part of that weight.", "These states are calculated without spin–orbit coupling, which would split Rb 4p.", "The remaining notes are on the crystal's structure and ground state.", "A measured crystal that otherwise matches it is reported with a distortion to a lower symmetry, which the calculated one lacks.", "In our tests on five chlorides and bromides, the gap in r²SCAN with a U was up to 1.5 eV too narrow. We have tested no fluoride, whose gap may be several eV too narrow.", "r²SCAN+U can choose the wrong magnetic order, or give one to a crystal that really has none."], "caution": "The crystal's structure or ground state is in some doubt; see the notes after the results.", "values": {"filled_shells": {"Rb 4p": {"electrons_per_atom": 6.0, "centre_eV": -8.65, "lower_mark_eV": -8.7, "upper_mark_eV": -8.3}, "Mn 3d": {"electrons_per_atom": 5.1, "centre_eV": -1.23, "lower_mark_eV": -4.6, "upper_mark_eV": -0.1}, "Zr 4d": {"electrons_per_atom": 1.5, "centre_eV": -4.91, "lower_mark_eV": -5.9, "upper_mark_eV": -3.6}, "F 2p": {"electrons_per_atom": 5.6, "centre_eV": -3.8, "lower_mark_eV": -5.3, "upper_mark_eV": -2.6}}, "shares_within_0.3_eV_of_the_valence_band_top_percent": {"Mn 3d": 73, "F 2p": 23, "Zr 4d": 1, "the rest": 2}, "shares_within_0.3_eV_of_the_conduction_band_bottom_percent": {"Zr 4d": 81, "F 2p": 14, "Mn 3d": 2, "the rest": 4}, "shares_of_the_highest_filled_state_percent": {"Mn 3d": 73, "F 2p": 23, "Zr 4d": 1, "the rest": 3}, "shares_of_the_lowest_empty_state_percent": {"Zr 4d": 75, "F 2p": 11, "Mn 3d": 9, "the rest": 5}}, "structure": {"cell": {"a": 6.669, "b": 10.957, "c": 8.31}, "sites": [["Rb", "4a", 0, 0, 0], ["Mn", "4c", 0, 0.3083, 0.25], ["Zr", "4c", 0, 0.6917, 0.25], ["F", "4c", 0, 0.505, 0.25], ["F", "8f", 0, 0.2983, 0.5061], ["F", "8g", 0.1829, 0.8487, 0.25], ["F", "8g", 0.1984, 0.1419, 0.25]], "relaxed_in": "r²SCAN+U (U = 1.7 eV on Mn)", "starting_structure": "a measured one from the Crystallography Open Database"}, "ground_state": {"method": "r²SCAN+U", "program": "our DFT code", "energy_above_hull_meV_per_atom": 0, "magnetic_order": "antiferromagnetic", "kind_of_order_is_decided_in_this_method": false}, "notes_on_the_results": {"notes": ["The highest energy at which Rb 4p holds most of the states is −8.43 eV, and the next band begins 2.05 eV above that.", "The remaining notes are on the crystal's structure and ground state.", "The crystal's relaxation began in space group P2_1/m with 20 atoms in the primitive cell, and ended within 0.03 Å of the higher symmetry of space group Cmcm.", "The magnetic order is undecided, since the lowest states are too close to rank with confidence.", "The gap depends on the order: in r²SCAN+U and on the same k-points, another state, with a net moment of 5.0 μB per formula unit, has a gap that is 0.28 eV narrower."]}, "run_times": {"this_property": ["Our DFT code, r²SCAN+U single point with density of states (40 atoms, 45 k-points, 360-point k-mesh for the density of states, spin-polarised): 4.4 min on 16 vCPUs (AMD EPYC)."]}}